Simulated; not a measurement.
{"formula": "MgNiVO(PO4)2", "space_group": "Pnma", "property": "magnetic ground state among collinear orders", "method": {"name": "r²SCAN+U (U = 2.4 eV on Ni and 1 eV on V)", "program": "dft", "known_error": "On oxides and halides with a U in our tests, it told rightly whether a magnet has a net moment or is an antiferromagnet in 158 of 184, missed measured ordered moments by 0.3 μB on average, and gave an order to 10 of 11 that really have none. Its competing phases and elements may have used any of our builds. Put on one zero, their energies agreed within 0.13 meV per atom in nine of ten, but about one magnetic run in fifty ended in another state."}, "notes": ["The moments are spins alone, and a site's is that within a sphere whose radius is about 0.4 of its atom's shortest bond.", "A label such as O2 counts that element's sites, in the structure's order.", "In our tests on oxides, the gap in r²SCAN with a U missed measured ones by 0.5 eV on average, and was about as often too wide as too narrow."], "caution": "Some of these results are doubtful; see the notes after them.", "values": {"magnetic_order": "antiferromagnetic", "kind_of_order_is_decided_in_this_method": true, "net_moment_μB_per_formula_unit": 0.0, "site_moments_μB": {"Ni": [1.7, -1.7], "V": [0.79, -0.79], "O2": [0.05, -0.05], "O5": [0.05, -0.05]}, "list_of_orders": [{"order": "the ground state's order (spins opposed in none of the Ni–Ni pairs at 3.11 Å, none of the Ni–V pairs at 3.42 Å, all of the V–V pairs at 5.03 Å and half of the Ni–V pairs at 5.64 Å)", "energy_meV_per_magnetic_atom": -1.4}, {"order": "spins opposed in none of the Ni–Ni pairs at 3.11 Å, none of the Ni–V pairs at 3.42 Å, none of the V–V pairs at 5.03 Å and all of the Ni–V pairs at 5.64 Å", "energy_meV_per_magnetic_atom": -0.7}, {"order": "parallel spins", "energy_meV_per_magnetic_atom": 0}, {"order": "spins opposed in all of the Ni–Ni pairs at 3.11 Å, half of the Ni–V pairs at 3.42 Å, all of the V–V pairs at 5.03 Å and half of the Ni–V pairs at 5.64 Å", "energy_meV_per_magnetic_atom": 11.0}, {"order": "Ni opposed to V (spins opposed in none of the Ni–Ni pairs at 3.11 Å, all of the Ni–V pairs at 3.42 Å, none of the V–V pairs at 5.03 Å and all of the Ni–V pairs at 5.64 Å)", "energy_meV_per_magnetic_atom": 18.7}]}, "structure": {"cell": {"a": 13.918, "b": 6.219, "c": 7.32}, "sites": [["Mg", "4c", 0.2226, 0.25, 0.0741], ["Ni", "4a", 0, 0, 0], ["V", "4c", 0.1184, 0.25, 0.6495], ["P", "4c", 0.3076, 0.25, 0.6227], ["P", "4c", 0.4304, 0.25, 0.1446], ["O", "4c", 0.0102, 0.25, 0.4942], ["O", "4c", 0.0608, 0.25, 0.8533], ["O", "4c", 0.2301, 0.25, 0.4711], ["O", "4c", 0.2452, 0.25, 0.7997], ["O", "4c", 0.4736, 0.25, 0.3358], ["O", "8d", 0.1355, 0.5378, 0.1141], ["O", "8d", 0.1402, 0.5613, 0.6217]], "relaxed_in": "r²SCAN+U (U = 2.4 eV on Ni and 1 eV on V)", "starting_structure": "a calculated one from the Materials Project"}, "ground_state": {"method": "r²SCAN+U", "program": "dft", "energy_above_hull_meV_per_atom": 31}, "notes_on_the_results": {"notes": ["By their coarse meshes of k-points, the list's energies can be several meV off.", "Spins are parallel out to 3.42 Å, and opposed in all of the V–V pairs at 5.03 Å and in all of the Ni–V pairs at 5.27 Å.", "This is the lowest state found from 33 collinear starts. The list's distances and energies, per Ni or V atom, are from rougher runs with fewer k-points, on the structure relaxed from parallel spins. With the full k-points, and relaxed only where that promised a gain, this state lies 1.4 meV per Ni or V atom below parallel spins. Relaxing this order promised next to no gain, so its structure is the one to which the parallel start relaxed. The list leaves out further states, from +4.1 up.", "The electrons with a U may settle in several states, and this is the lowest that a search found in this cell."]}}